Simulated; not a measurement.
{"formula": "Ti2PtGa", "space_group": "P4/mmm", "property": "Bader charges", "method": {"name": "r²SCAN, with Bader's analysis of the density", "program": "our DFT code", "known_error": "In our tests on over 100 crystals, our DFT code's and VASP's mean charges of an element differed by 0.01 e in the median, and by about 0.3 e at most, in perchlorates, where our DFT code's match a calculation with all the electrons."}, "notes": ["A Bader charge is not an oxidation state: in a salt it's usually smaller, and in an alloy it also counts how the atoms share the space.", "Our own script averages the atoms' charges, and gives any maximum of the density on a bond between two like atoms of a non-metal or metalloid to those atoms.", "Electrons between the atoms, as in an electride, count as an atom's unless the density has a maximum there.", "The values leave out spin–orbit coupling.", "The remaining notes are on the crystal's structure and ground state.", "r²SCAN can give a metal moments that are too large, or that the real one lacks, and can choose the wrong order."], "structure": {"cell": {"a": 3.957, "c": 3.966}, "sites": [["Ti", "2e", 0, 0.5, 0.5], ["Pt", "1a", 0, 0, 0], ["Ga", "1c", 0.5, 0.5, 0]], "relaxed_in": "r²SCAN", "starting_structure": "a calculated one from the Alexandria database"}, "values": {"mean_charges_e": {"Ti": 1.24, "Pt": -1.97, "Ga": -0.5}, "mean_basin_volumes_Å3": {"Ti": 10.7, "Pt": 24.0, "Ga": 16.6}}, "ground_state": {"method": "r²SCAN", "program": "our DFT code", "energy_above_hull_meV_per_atom": 10, "magnetic_order": "antiferromagnetic"}, "run_times": {"this_property": ["Our DFT code, r²SCAN single point with Bader charges (8 atoms, 1,728 k-points, spin-polarised): 29 s on 16 vCPUs (AMD EPYC)."]}}